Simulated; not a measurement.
{"series": "Loss of H from CHₙI₄₋ₙ as a radical, in the gas", "what_changes": "the number of H ligands, n", "about": "These values are gathered from the members' own records, and the series may have further members that aren't given here. A pair of members is compared in the methods that have both. The methods disagree on it if two put it in opposite orders, each by more than any stated margin, and it's otherwise too close to tell if one is within that margin. Signs are counted likewise. A percentage is null where the mean size is within the margin. Agreement between methods doesn't show that they're right.", "quantities": [{"quantity": "the reaction's enthalpy at 298 K, in kJ/mol", "methods_and_checks": ["Single points, in Gaussian bases, on PBE0-D3(BJ) structures, with shared vibrational and spin–orbit terms. CCSD(T) is in a triple-zeta basis, with MP2's correction to quadruple zeta. A member may never have been made. The check that follows covers only the members that are marked as within it. On 36 measured main-group bond enthalpies (nearly all to H, halogens or alkyls, and none of them to Ga or In), ωB97M-V is off by a mean of 10 kJ/mol (3.1%), and passes the marks that were set beforehand."], "members": [{"member": "CHI3", "note": "It's within the check.", "ωB97M-V": 384.1, "PBE0-D3(BJ)": 364.4, "r²SCAN-D4": 358.1, "ωB97M(2)": 383.5, "CCSD(T)": 383.0}, {"member": "CH2I2", "note": "It's within the check.", "ωB97M-V": 404.6, "PBE0-D3(BJ)": 387.3, "r²SCAN-D4": 380.6, "ωB97M(2)": 405.0, "CCSD(T)": 403.8}, {"member": "CH3I", "note": "It's within the check.", "ωB97M-V": 422.6, "PBE0-D3(BJ)": 407.8, "r²SCAN-D4": 400.9, "ωB97M(2)": 424.1, "CCSD(T)": 421.4}, {"member": "CH4", "note": "It's within the check.", "ωB97M-V": 438.7, "PBE0-D3(BJ)": 426.1, "r²SCAN-D4": 419.3, "ωB97M(2)": 440.6, "CCSD(T)": 436.2}], "agreement": {"margin": 4.0, "all methods": {"on_each_member's_sign": {"agree": 4, "disagree": 0}, "on_each_pair's_order": {"agree": 6, "disagree": 0}}, "PBE0-D3(BJ) against ωB97M-V": {"on_each_member's_sign": {"agree": 4, "disagree": 0}, "on_each_pair's_order": {"agree": 6, "disagree": 0}, "mean_difference": -16.1, "mean_absolute_difference_as_percent_of_the_mean_size": 3.9, "mean_absolute_difference_in_changes_between_members_as_percent_of_their_mean_size": 13.1}, "r²SCAN-D4 against ωB97M-V": {"on_each_member's_sign": {"agree": 4, "disagree": 0}, "on_each_pair's_order": {"agree": 6, "disagree": 0}, "mean_difference": -22.8, "mean_absolute_difference_as_percent_of_the_mean_size": 5.5, "mean_absolute_difference_in_changes_between_members_as_percent_of_their_mean_size": 12.2}, "ωB97M(2) against ωB97M-V": {"on_each_member's_sign": {"agree": 4, "disagree": 0}, "on_each_pair's_order": {"agree": 6, "disagree": 0}, "mean_difference": 0.8, "mean_absolute_difference_as_percent_of_the_mean_size": 0.3, "mean_absolute_difference_in_changes_between_members_as_percent_of_their_mean_size": 4.7}, "CCSD(T) against ωB97M-V": {"on_each_member's_sign": {"agree": 4, "disagree": 0}, "on_each_pair's_order": {"agree": 6, "disagree": 0}, "mean_difference": -1.4, "mean_absolute_difference_as_percent_of_the_mean_size": 0.3, "mean_absolute_difference_in_changes_between_members_as_percent_of_their_mean_size": 2.9}}}, {"quantity": "the length of the bond that breaks, in Å", "methods_and_checks": ["Relaxed in PBE0-D3(BJ), in the DFT code. On 33 measured gas-phase bond lengths, PBE0-D3(BJ) is off by a mean of 0.009 Å (0.5%), and passes the marks that were set beforehand."], "members": [{"member": "CHI3", "PBE0-D3(BJ)": 1.083}, {"member": "CH2I2", "PBE0-D3(BJ)": 1.083}, {"member": "CH3I", "PBE0-D3(BJ)": 1.085}, {"member": "CH4", "PBE0-D3(BJ)": 1.089}]}]}